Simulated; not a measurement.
{"formula": "BePH", "space_group": "C2/m", "property": "band gap", "method": {"name": "HSE06, without phonons or spin–orbit coupling, but for the values that name the coupling", "program": "dft", "known_error": "In our tests on 150 semiconductors to which it gave 1 to 4 eV, HSE06 missed the measured gap by 0.3 eV on average, and was up to about 1 eV too narrow in ionic ones."}, "notes": ["HSE06's band edges were sought on its k-mesh, at points where the ground state's bands lie at or near their edges, and where its own levels pointed to a narrower gap. So a place that symmetry doesn't fix is usually taken from those bands, and is only rough.", "Coordinates of k are in the reciprocal axes of the conventional cell."], "structure": {"cell": {"a": 5.059, "b": 5.46, "c": 5.518, "beta": 90.7}, "sites": [["Be", "4g", 0, 0.2152, 0], ["P", "4i", 0.2934, 0, 0.7998], ["H", "4i", 0.227, 0, 0.5506]], "relaxed_in": "r²SCAN+rVV10", "starting_structure": "a calculated one from the Alexandria database"}, "values": {"band_gap_eV": 2.27, "gap_type": "indirect", "valence_top_at": "near k = (0.02, 0.13, 0.04)", "conduction_bottom_at": "near k = (0.06, 1, −0.01)", "least_direct_gap_eV": 2.34, "least_direct_gap_at": "near k = (0.01, 0, 0.1)", "band_gap_with_spin_orbit_eV": 2.27}, "ground_state": {"method": "r²SCAN+rVV10", "program": "dft", "energy_above_hull_meV_per_atom": 67, "band_gap_eV": 1.82, "magnetic_order": "none"}, "notes_on_the_results": {"notes": ["Spin–orbit coupling doesn't change the gap in r²SCAN on this structure, and so is taken not to change HSE06's."]}, "run_times": {"this_property": ["HSE06 single point with band energies (6 atoms, 108 k-points, bands at 5 k-points): 9 s on 16 vCPUs (Intel Xeon).", "r²SCAN single point, 2 runs (6 atoms): 4 s (108 k-points) and 7 s (500 k-points) on 4 vCPUs (Intel Xeon).", "r²SCAN single point with band energies, 3 runs (6 atoms, 108 k-points): from 4 s (bands at 32 k-points) to 9 s (bands at 206 k-points) on 4 vCPUs (Intel Xeon), summing to 19 s.", "r²SCAN+SOC single point with band energies (6 atoms, 108 k-points, with a search for the band edges over many further k-points): 3 s on 16 vCPUs (AMD EPYC).", "Together these used 5.2 vCPU-minutes.", "Of these, the runs added for a study of the band edges with spin–orbit coupling (methods run: r²SCAN, r²SCAN+SOC) used 2.8 vCPU-minutes.", "A calculation may also rest on runs that weren't added for it."]}}